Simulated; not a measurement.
{"title": "A matched pair for the selective deposition of Al: AlHMe₂, with no inhibitor, on TiN(100) and on Si₃N₄", "precursor": "AlHMe₂ [hydridodimethylaluminium]", "co-reactant": "H₂ [hydrogen]", "series": ["Selective deposition: each precursor, with no inhibitor, on two surfaces. The first is bare TiN(100), and the second is amorphous Si₃N₄ with 4.3 NH₂ and 4.3 NH per nm²"], "method": "Plane-wave PAW DFT, on periodic slabs. Learned potentials quenched any glass and proposed the poses and paths, and r²SCAN+rVV10 refined the lowest, so it gives the structures, bond lengths and charges. The other functionals' energies are single points on those structures, with hybrids only where the slab has a gap. A lower pose or path may exist, and only a few sorts of first reaction were searched.", "known_errors": "Such calculations failed our test of whether they predict a measured selectivity. A kinetic rule, which we fixed beforehand, turned their energies into a call of growth on one surface, on the other, or with no selectivity. It was right for 22 of 50 published cases (44%), where always saying “no selectivity” is right for 25. Of the 25 selective cases it got 6 and had 3 backwards, and it called 9 of the other 25 selective. Where all the functionals agreed it was right for 19 of 38. On 24 further cases it got 11, as does that same guess. This tests the slabs, the energies and that rule together, and says nothing of any one energy's accuracy. The simpler comparisons of rates that are given here weren't tested themselves, and neither they nor the methods' agreement should be read as a forecast of whether or where a film grows. Each surface is one small, ideal patch, which is taken to stay as it is. A rate is that of the most reactive site that was found, however scarce, so a face with few such sites can seem as reactive as one with many. Steps, grain boundaries, dirt, later reactions, the precursor's decomposition in the gas and the growth of nuclei are left out, so a ratio of first steps' rates isn't a film's selectivity. This method's transition states missed our check against measurements: r²SCAN+rVV10 put 18 of 19, mostly of small molecules on silicon and metals, lower against the gas than experiments do, and was off by 0.38 eV on average (76% of their mean size, or 3.7 decades in a rate at 250 °C), and rev-vdW-DF2 by 0.30 eV (59%). A second check judged r²SCAN+rVV10's mean errors by pass marks that we fixed beforehand. Its measurements are mostly of small molecules, and its desorptions mostly of weakly bound ones, near 200 K. The 55 free-energy barriers to desorption from metals were 22% off, mostly too high, which passes, but is no better than guessing one value for all (rev-vdW-DF2 was 30% off, mostly too low, and misses). Without Au and Ag r²SCAN+rVV10's error is 32%, which would miss. The 31 on bare oxides and graphite were 18% off, which passes (rev-vdW-DF2 was 29% off, and misses). The 20 prefactors of desorption were 1.5 decades off, mostly too high, which only just passes, but is no better than guessing one value for all. The 16 free-energy barriers to a first reaction on metals were 26% off, mostly too low, which misses (rev-vdW-DF2 was 26% off, mostly too low, and misses). The 14 free-energy barriers to a layer's decomposition on metals were 51% off, mostly too high, which misses, and is no better than guessing one value for all (rev-vdW-DF2 was 50% off, and misses). The worst was four times too high, in a perfect layer that left its fragments no free site, and 3 more layers gave no value. The 10 chances that a precursor reacts at a collision were 4.2 decades off, too high in 8, which misses, and is no better than guessing one value for all (rev-vdW-DF2 was 4.0 decades off, too high in 8, and misses). About half of those references are our estimates from the dose that saturates a face, whereas the calculation is for its best site. The 12 chances that H₂ or CH₄ reacts at a collision with a metal were 1.6 decades off, too high in 12, which passes (rev-vdW-DF2 was 1.0 decades off, too high in 10, and passes). The 43 full layers' densities were 27% off, which misses. On metals the outcome was right for 42 of 43 molecules that react on heating, and 18 of 27 that leave whole, which misses. Another 5 of its slowest cases hadn't ended. No rate was checked for a precursor of Mo, Ru or Hf, on a native oxide, or for any precursor on a layer. The Si₃N₄ slab isn't in its lowest form. The values here count from the slab as it was prepared, unless they say otherwise.", "definitions": "Energies are electronic ones, in eV, with no zero-point term. A binding energy, a top and a reaction energy count from the surface and the molecule apart, and are negative where they lie lower. A reaction's top is its highest saddle, or what stands in for one, and its products may lie higher still. Its barrier is that top above the whole molecule's bound state, as it's given. No barrier was searched between that state and the gas or a path's start, so the desorption barrier is taken as the binding's size. A reaction's values are those of the site where its path was followed, and its product may lie lower at another. A table of the fastest reaction's rates takes each method's own fastest at each temperature. A star marks what is bound to the surface, and ·H a molecule or ligand that has taken up a hydrogen.", "rates": {"about": "Rates are by transition-state theory, from each named method's energies on r²SCAN+rVV10's structures, with a value for each temperature. The spread is the range of the methods' logarithms. rev-vdW-DF2 and optB88-vdW are close kin, so their agreement shows little. Gases are ideal, with their translation, rigid rotation, symmetry number and spin. Calculated vibrations are r²SCAN+rVV10's harmonic ones, of the whole molecule and of the surface's light atoms that it engages. A small imaginary one counts as real, and any under 50 cm⁻¹ is raised to that. Estimated vibrations come from a rule of ours, which turns a gas's rigid motions into soft vibrations and is fitted to calculated ones, so their prefactors are only typical ones. On 919 calculated states, most of them outside that fit, it misses the free energy's thermal part by 12% on average (about 13-fold in a rate at 280 °C), and by far more with bulky ligands, so it's shifted to match a like calculated state where there is one. Every site is taken to cover 0.2 nm², to match the calculated one, to ignore its neighbours and to trap each molecule that strikes it while it's empty. Desorption follows from that by detailed balance. “At once” marks a constant over kT/h, about 10¹³ s⁻¹, where this theory fails and no spread is given. A reaction's rate is how fast an unreacted site is converted for good, if that were its only reaction. A product can fall back until its by-product leaves, or until a further step uses it up, which is assumed to take a second. Only the time that a site spends unreacted is counted, so a rate can exceed that step's. An H atom that splits off an arriving molecule on a metal is assumed not to return. The rate includes the wait for a molecule, so it can't exceed the collisions, and methods that all reach that limit may still differ on the barrier. Tunnelling, other conformers and a weakly bound molecule's free gliding are left out, so the spread isn't the whole error. These are single steps on an ideal face, and not rates of growth.", "celsius": [150, 250, 350], "pressures_Pa": {"precursor": 10, "co-reactant": 100}}, "surfaces": {"TiN(100)": {"is": "bare TiN(100)", "work_function_eV": {"r²SCAN+rVV10": 2.79}}, "Si₃N₄": {"is": "amorphous Si₃N₄ with 4.3 NH₂ and 4.3 NH per nm²", "note": "This is one patch of 1.2 nm² of one glass, whose sites differ from each other and from other patches'. Its top has tetrahedra that share an edge, which may be unusually reactive.", "slab's_band_edges_from_the_vacuum_eV": {"r²SCAN+rVV10": {"highest_filled": -4.53, "lowest_empty": -0.76}, "HSE06-D3(BJ)": {"highest_filled": -5.15, "lowest_empty": -0.75}}}}, "precursor_on_the_clean_surfaces": {"TiN(100)": {"cell": "1.16 nm², 104 atoms before the gas, 3×3 k-points and 510 eV", "whole_molecule": {"held_by": "1 bond between its Al and the face's N and 1 bond between its H and the face's Ti", "shortest_distances_Å": {"its Al to the face's N": 1.91, "its H to the face's Ti": 1.95}, "its_most_stretched_bond": "Al–H, by 6%", "bader_charge_of_the_bound_molecule_e": 0.07, "binding_energy_eV": {"r²SCAN+rVV10": -2.58, "rev-vdW-DF2": -2.23, "optB88-vdW": -2.31, "spread": "0.35 eV (14%)"}, "vibrations": "calculated", "desorption": {"log10_prefactor_per_second_at_250_C": 19.1, "log10_rate_constant_per_second": {"r²SCAN+rVV10": [-10.3, -4.6, -0.8], "rev-vdW-DF2": [-6.0, -1.2, 2.0], "optB88-vdW": [-7.0, -2.0, 1.3], "spread": [4.3, 3.4, 2.8]}}}, "fastest_reaction_by_r²SCAN+rVV10_at_250_C": {"equation": "AlHMe₂ → C₂H₆Al* + H*, by C–H scission, on the face's metal atoms", "doubts": ["Some of these results are doubtful; see the notes after them."], "sort": "scission of one of its C–H bonds on the face's metal atoms", "lengths_at_its_top_Å": {"C–H, parting": 1.79}, "bader_charge_of_the_gas's_atoms_at_its_end_e": -0.86, "barrier_eV": {"r²SCAN+rVV10": 1.84, "rev-vdW-DF2": 1.84, "optB88-vdW": 1.84, "spread": "0.00 eV (0%)"}, "top_eV": {"r²SCAN+rVV10": -0.74, "rev-vdW-DF2": -0.39, "optB88-vdW": -0.47, "spread": "0.35 eV (47%)"}, "reaction_energy_eV": {"r²SCAN+rVV10": -1.52, "rev-vdW-DF2": -0.99, "optB88-vdW": -1.16, "spread": "0.53 eV (35%)"}, "vibrations": "calculated", "log10_prefactor_per_second_at_250_C": 12.5, "notes_on_the_results": {"doubts": ["By r²SCAN+rVV10 at 250 °C its H could return within a second, so its rate holds only if that H is carried off."]}}, "log10_rate_of_the_fastest_reaction_per_site_per_second": {"r²SCAN+rVV10": [-4.0, -1.3], "rev-vdW-DF2": [-3.9, -1.3], "optB88-vdW": [-3.9, -1.3]}, "other_reactions": [{"equation": "AlHMe₂ → C₂H₆Al* + H*, by C–H scission, with the H going to the face's N", "r²SCAN+rVV10": {"top_eV": -1.03, "reaction_energy_eV": -1.17}, "notes_on_the_results": {"doubts": ["At 250 °C its product mostly falls back."]}}, {"equation": "AlHMe₂ → AlMe₂* + H*", "r²SCAN+rVV10": {"top_eV": -0.72, "reaction_energy_eV": -1.1}, "notes_on_the_results": {"doubts": ["At 250 °C its product mostly falls back."]}}]}, "Si₃N₄": {"cell": "1.16 nm², 105 atoms before the gas, 1×1 k-points and 510 eV", "whole_molecule": {"held_by": "1 bond between its Al and the face's N", "shortest_distances_Å": {"its Al to the face's N": 2.03}, "bader_charge_of_the_bound_molecule_e": 0.01, "binding_energy_eV": {"r²SCAN+rVV10": -1.87, "rev-vdW-DF2": -1.7, "optB88-vdW": -1.84, "HSE06-D3(BJ)": -1.98, "ωB97M-V": -1.88, "spread": "0.28 eV (15%)"}, "vibrations": "calculated", "desorption": {"log10_prefactor_per_second_at_250_C": 18.8, "log10_rate_constant_per_second": {"r²SCAN+rVV10": [-2.0, 2.0, 4.7], "rev-vdW-DF2": [0.0, 3.6, 6.0], "optB88-vdW": [-1.6, 2.3, 4.9], "HSE06-D3(BJ)": [-3.3, 0.9, 3.8], "ωB97M-V": [-2.1, 1.9, 4.6], "spread": [3.3, 2.7, 2.2]}}}, "fastest_reaction_by_r²SCAN+rVV10_at_250_C": {"equation": "N–H* + AlHMe₂ → N–AlMe₂* + H₂", "sort": "exchange of its H with the face's N–H", "lengths_at_its_top_Å": {"N–H, parting": 1.41, "Al–H, parting": 1.77, "H–H, forming": 0.95, "Al–N, forming": 1.84}, "barrier_eV": {"r²SCAN+rVV10": 0.72, "rev-vdW-DF2": 0.69, "optB88-vdW": 0.72, "HSE06-D3(BJ)": 0.81, "ωB97M-V": 0.96, "spread": "0.27 eV (38%)"}, "top_eV": {"r²SCAN+rVV10": -1.15, "rev-vdW-DF2": -1.01, "optB88-vdW": -1.12, "HSE06-D3(BJ)": -1.18, "ωB97M-V": -0.92, "spread": "0.26 eV (23%)"}, "reaction_energy_with_the_by_product_in_the_gas_eV": {"r²SCAN+rVV10": -2.1, "rev-vdW-DF2": -1.93, "optB88-vdW": -2.04, "HSE06-D3(BJ)": -2.11, "ωB97M-V": -2.03, "spread": "0.18 eV (9%)"}, "desorption_barrier_of_the_by_product_eV": "The products lie under 0.1 eV higher apart than where the path ended, which may be a strained state.", "vibrations": "calculated", "log10_prefactor_per_second_at_250_C": 13.0}, "log10_rate_of_the_fastest_reaction_per_site_per_second": {"r²SCAN+rVV10": [4.5, 4.5, 4.4], "rev-vdW-DF2": [4.5, 4.5, 4.4], "optB88-vdW": [4.5, 4.5, 4.4], "HSE06-D3(BJ)": [4.3, 4.5, 4.4], "ωB97M-V": [2.8, 4.3, 4.4], "spread": [1.7, 0.2, 0.0]}, "other_reactions": [{"equation": "N–H* + AlHMe₂ → N–AlHMe* + CH₄", "r²SCAN+rVV10": {"top_eV": -0.7, "reaction_energy_with_the_by_product_in_the_gas_eV": -1.98}}]}}, "co_reactant_on_the_clean_surface": {"TiN(100)": {"cell": "1.16 nm², 104 atoms before the gas, 3×3 k-points and 510 eV", "whole_molecule": {"held_by": "no bond or hydrogen bond, going by distances", "shortest_distances_Å": {"its H to the face's Ti": 2.24}, "bader_charge_of_the_bound_molecule_e": -0.02, "binding_energy_eV": {"r²SCAN+rVV10": -0.18, "rev-vdW-DF2": -0.12, "optB88-vdW": -0.13, "spread": "0.06 eV (33%)"}, "vibrations": "calculated", "desorption": {"log10_rate_constant_per_second": {"r²SCAN+rVV10": ["at once", "at once", "at once"], "rev-vdW-DF2": ["at once", "at once", "at once"], "optB88-vdW": ["at once", "at once", "at once"]}}}, "fastest_reaction_by_r²SCAN+rVV10_at_250_C": {"equation": "H₂ → H* + H*, on the face's metal atoms", "doubts": ["Some of these results are doubtful; see the notes after them."], "sort": "scission of its H–H bond on the face's metal atoms", "lengths_at_its_top_Å": {"H–H, parting": 1.4}, "bader_charge_of_the_gas's_atoms_at_its_end_e": -1.01, "barrier_eV": {"r²SCAN+rVV10": 1.18, "rev-vdW-DF2": 1.27, "optB88-vdW": 1.26, "spread": "0.09 eV (8%)"}, "top_eV": {"r²SCAN+rVV10": 1.01, "rev-vdW-DF2": 1.16, "optB88-vdW": 1.13, "spread": "0.15 eV (15%)"}, "reaction_energy_eV": {"r²SCAN+rVV10": 0.34, "rev-vdW-DF2": 0.64, "optB88-vdW": 0.52, "spread": "0.30 eV (88%)"}, "vibrations": "calculated", "log10_prefactor_per_second_at_250_C": 12.2, "notes_on_the_results": {"doubts": ["By r²SCAN+rVV10 at 250 °C its H could return within a second, so its rate holds only if that H is carried off."]}}, "log10_rate_of_the_fastest_reaction_per_site_per_second": {"r²SCAN+rVV10": [-7.3, -5.1, -3.6], "rev-vdW-DF2": [-9.1, -6.6, -4.8], "optB88-vdW": [-8.8, -6.3, -4.6], "spread": [1.8, 1.5, 1.2]}, "other_reactions": [{"equation": "H₂ → H* + H*, with one H going to the face's N", "r²SCAN+rVV10": {"top_eV": 0.68, "reaction_energy_eV": 0.59}, "notes_on_the_results": {"doubts": ["At 250 °C its product mostly falls back."]}}]}}, "comparison": {"about": "These are calculated steps on ideal slabs, and no forecast of whether or where a film grows, even where the methods agree. A rule that we built on such steps called 22 of 50 published cases of selective deposition rightly (44%), where always saying “no selectivity” gets 25. What follows comes from the same states as the rates above. The precursor's uptake is how often an empty site gains it for at least a second. Where the bound molecule stays that long, every collision is assumed to count, less any that a calculated saddle before that state turns back. Otherwise it's the collisions times the chance of its likeliest reaction that leaves its central atom there. It has a range where a product can fall back or carry that atom off, or where the whole molecule, if it ignored its neighbours, would fill most sites but leaves within a second, as the further step that uses that state up takes a second or no time. Where r²SCAN+rVV10 has a by-product leave within that second, its calculated exit is the further step, and gives no range.", "log10_of_the_precursor's_uptake_on_TiN(100)_over_that_on_Si₃N₄": {"r²SCAN+rVV10": [0.0, 0.0, 0.0], "rev-vdW-DF2": [0.0, 0.0, "-3.3 to 0.0"], "optB88-vdW": [0.0, 0.0, "-2.6 to 0.0"], "spread": [0.0, 0.0, 3.3]}, "at_250_C": "By r²SCAN+rVV10, on TiN(100) the precursor binds by 2.6 eV and stays, and is assumed to be taken up at every collision, which is an upper limit, as any barrier on its way in is left out. On Si₃N₄ the precursor is taken up by reacting (N–H* + AlHMe₂ → N–AlMe₂* + H₂), at about 10^4 s⁻¹. Its calculated uptake is within tenfold on the two by all 3 methods. It's over 1 s⁻¹ on both by all 3 methods."}, "run_times": {"about": "Measured hours of all the calculations that this pair draws on, most of which other records share. A card is a GPU.", "programs": ["dft", "dft", "PET-MAD-S 1.6.0", "simple-dftd3 1.7"], "r²SCAN+rVV10": {"core_hours": 387.63}, "rev-vdW-DF2": {"core_hours": 43.67}, "optB88-vdW": {"core_hours": 41.27}, "HSE06-D3(BJ)": {"core_hours": 5.32}, "ωB97M-V": {"core_hours": 38.33, "card_hours": 0.01}, "searches, and other runs": {"core_hours": 158.73, "card_hours": 0.06}}}